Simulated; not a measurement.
{"formula": "BaWO4", "space_group": "I4_1/a", "property": "the optical frequencies, with the atoms that move in each", "method": {"name": "lattice dynamics at Γ, starting from the crystal as relaxed in rev-vdW-DF2", "program": "VASP 6.6.1", "run_in": "rev-vdW-DF2", "as_run": ["VASP calculated the vibrations at Γ from displacements in rev-vdW-DF2, for the relaxed crystal."], "in_general": "The harmonic frequencies at the zone centre of the primitive cell are calculated in the ground state's own method and magnetic order, for a metal or an insulator. They leave out the longitudinal shift, anharmonicity and the rest of the zone, so they can't show that a crystal is stable. Against 15 or more crystals' measurements, r²SCAN's and HSE06's highest frequency was typically 2 or 3% off, more if soft. Our DFT code gives the force constants, or VASP the forces on displaced atoms, from which our own scripts take them. The scripts impose the crystal's symmetry and the acoustic sum rule, and find the modes."}, "notes": ["VASP calculated the vibrations at Γ from displacements in rev-vdW-DF2, for the relaxed crystal."], "structure": {"origin_choice": 2, "cell": {"a": 5.635, "c": 12.69}, "sites": [["Ba", "4a", 0, 0.25, 0.125], ["W", "4b", 0, 0.25, 0.625], ["O", "16f", 0.1266, 0.0178, 0.704]], "relaxed_in": "rev-vdW-DF2", "starting_structure": "a calculated one from the Materials Project"}, "values": {"lowest_optical_vibration_at_Γ_in_cm⁻¹": 62, "highest_vibration_at_Γ_without_the_longitudinal_shift_in_cm⁻¹": 912}, "notes_on_the_results": {"notes": ["Optical vibrations at Γ in cm⁻¹, each with the element that has the largest share of its kinetic energy: 62 (73% W), 76 (×2, 42% W), 100 (×2, 54% O), 101 (×2, 56% Ba), 115 (63% Ba), 130 (88% Ba), 134 (×2, 53% O), 155 (100% O), 192 (×2, 88% O), 203 (100% O), 257 (90% O), 292 (×2, 89% O), 320 (99% O), 321 (100% O), 334 (96% O), 341 (×2, 93% O), 367 (98% O), 375 (100% O), 785 (×2, 88% O), 791 (89% O), 796 (×2, 88% O), 817 (87% O), 911 (100% O), 912 (100% O). In a polar crystal these are the transverse frequencies.", "Each element's frequency in cm⁻¹, if one of its atoms moved in every primitive cell, all in step, with the other atoms held, as a root mean square over sites and directions: Ba 102, W 299 and O 507. The root mean square of all the frequencies at Γ, with the three acoustic ones as zero, is 434 cm⁻¹."]}, "run_times": {"this_calculation": ["VASP, rev-vdW-DF2 forces in one displaced cell for Γ phonons, 10 runs (12 atoms, 4×4×4 k-mesh): 2.2 to 4.0 min each on 16 vCPUs, summing to 31 min."]}}